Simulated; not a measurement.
{"formula": "HfZrO4", "space_group": "P2_1/c", "property": "electronic permittivity and Born charges", "method": {"name": "HSE06 perturbation theory, with the ions held, on the structure from r²SCAN", "program": "dft", "known_error": "In our tests of HSE06 on 19 crystals without moments, the electronic permittivity was typically 2% from the measured one, and at worst 35% too low."}, "notes": ["The indices and the reflectance, at normal incidence, hold well below the gap and above the vibrations, and the polarisability is by Clausius and Mossotti's relation. A single permittivity is a mean over directions, and the single index and the reflectance follow from the mean electronic permittivity. The principal indices are listed lowest first, and the birefringence is their spread.", "Tensors have x along a and y in the plane of a and b, and a Born tensor is that of the atom at its site's listed position, with a row for each direction of the field. An element's sites are numbered in the structure's order.", "The structure's stability wasn't tested in HSE06.", "The values leave out spin–orbit coupling.", "The remaining notes are on the crystal's structure and ground state.", "The gap in r²SCAN is typically 20 to 30% too narrow, by our tests."], "caution": "The crystal's structure or ground state is in some doubt; see the notes after the results.", "values": {"electronic_permittivity": 4.22, "refractive_index": 2.05, "principal_refractive_indices": [2.014, 2.014, 2.131], "birefringence": 0.117, "reflectance_below_the_gap": 0.119, "electronic_polarisability_Å3_per_formula_unit": 9.42, "electronic_permittivity_tensor": [[4.2, 0, 0.22], [0, 4.06, 0], [0.22, 0, 4.39]], "born_charges_e": [{"site": "Hf", "mean": 5.49, "tensor": [[5.53, 0.53, 0.42], [0.47, 5.19, -0.41], [0.43, -0.3, 5.77]]}, {"site": "Zr", "mean": 5.64, "tensor": [[5.56, 0.48, 0.37], [0.54, 5.38, -0.26], [0.36, -0.37, 5.98]]}, {"site": "O1", "mean": -2.76, "tensor": [[-2.77, 1.07, -0.22], [1.07, -2.61, -0.7], [-0.21, -0.7, -2.91]]}, {"site": "O2", "mean": -2.8, "tensor": [[-2.77, -1.1, -0.17], [-1.1, -2.67, 0.75], [-0.18, 0.76, -2.97]]}]}, "structure": {"cell": {"a": 5.834, "b": 4.853, "c": 5.833, "beta": 112.55}, "sites": [["Hf", "2a", 0, 0, 0], ["Zr", "2d", 0.5, 0, 0.5], ["O", "4e", 0.151, 0.1963, 0.3452], ["O", "4e", 0.3456, 0.6929, 0.6507]], "relaxed_in": "r²SCAN", "starting_structure": "a calculated one from the Materials Project"}, "ground_state": {"method": "r²SCAN", "program": "dft", "energy_above_hull_meV_per_atom": 52, "magnetic_order": "none"}, "notes_on_the_results": {"notes": ["The remaining notes are on the crystal's structure and ground state.", "Another structure of this formula, one from the Materials Project in space group I4_1md, lies 14 meV per atom below the crystal."]}, "run_times": {"this_property": ["HSE06 single point (12 atoms, 3×3×3 k-mesh): 10 s on 16 vCPUs (AMD EPYC).", "HSE06 DFPT permittivity and Born charges with their ground state (12 atoms, 3×3×3 k-mesh, further k-points of its own for the field's response): 69 s on 16 vCPUs (AMD EPYC).", "Together these used 21 vCPU-minutes."]}}